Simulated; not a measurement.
{"formula": "Rh2S3", "space_group": "Pbcn", "property": "the gap's shift by zero-point motion and by warming, and its slope", "method": {"name": "the gap with temperature, starting from the crystal as relaxed in r²SCAN", "program": "VASP 6.6.1; our DFT code; the learned potential PET-OMAD; the learned potential PET-MAD", "settings": {"functional": "r2SCAN"}, "run_in": "r²SCAN", "by_quantity": ["band gap: r²SCAN's gap plus its shift to 300 K, by r²SCAN's harmonic phonons, and in part a learned potential's expansion of a structure that it relaxed and DFT didn't", "slope of the gap with temperature, zero-point shift of the gap: r²SCAN's harmonic phonons, and in part a learned potential's expansion of a structure that it relaxed and DFT didn't"], "in_general": "Second-order perturbation theory (Allen, Heine and Cardona, non-adiabatic) shifts the ground state's band edges by PBEsol's or r²SCAN's harmonic phonons, corrected for long polar waves. Thermal expansion comes from a learned potential, which relaxes the crystal itself, and its effect from the ground state's method. Anharmonicity, spin–orbit coupling and excitons are omitted. PBE's zero-point shifts mostly lie within 25% of measured ones (Miglio and others, 2020), and slopes are usually too gentle. A run that names no functional takes r²SCAN where the tool allows that for the crystal, and otherwise PBEsol. In our tests on 15 crystals, r²SCAN's zero-point shifts were 40% over measured ones at the median. PBEsol's shifts are ABINIT's or Quantum ESPRESSO 7.5's, with our own pseudopotentials. r²SCAN's are VASP's, from displaced supercells. Our scripts join the sums and work out α, the expansion, supercells' force constants and, outside ABINIT, the longest waves."}, "structure": {"cell": {"a": 8.513, "b": 6.005, "c": 6.163}, "sites": [["Rh", "8d", 0.1064, 0.2487, 0.0327], ["S", "4c", 0, 0.548, 0.25], ["S", "8d", 0.1515, 0.1092, 0.3935]], "relaxed_in": "r²SCAN", "starting_structure": "a measured one from the Crystallography Open Database"}, "values": {"zero-point_shift_of_the_gap_with_r²SCAN's_phonons_in_meV": -64, "shift_of_the_gap_at_300_K_from_the_static_crystal's_with_r²SCAN's_phonons_in_meV": -113, "change_of_the_gap_with_temperature_near_300_K_with_r²SCAN's_phonons_in_meV/K": -0.279, "change_of_the_gap_with_temperature_near_300_K_at_a_fixed_lattice_with_r²SCAN's_phonons_in_meV/K": -0.228, "zero-point_shift_of_the_gap_at_a_fixed_lattice_with_r²SCAN's_phonons_in_meV": -50, "shift_of_the_gap_at_300_K_at_a_fixed_lattice_with_r²SCAN's_phonons_in_meV": -91, "band_gap_at_300_K_with_r²SCAN's_phonons_in_eV": 0.34, "Fröhlich_coupling_α_of_the_more_strongly_coupled_carrier_with_r²SCAN's_phonons": 0.1}, "notes_on_the_results": {"notes": ["The gap with temperature, by the non-adiabatic theory of Allen, Heine and Cardona in VASP, with r²SCAN's electrons and harmonic phonons in the ground state's own cell. Between the ground state's band edges this calculation has a gap of 0.46 eV.", "At a fixed lattice, zero-point motion moves the valence edge (at Γ) by +34 meV and the conduction edge (at Γ) by −16, and so the gap by −50. At 300 K these are +58, −33 and −91 meV.", "For comparison, the long-range field of polar phonons alone would bind a hole by 2 meV (α = 0.064, with ⟨√m⟩² = 0.75 electron masses), and an electron by 3 meV (α = 0.085, with ⟨√m⟩² = 1.6 electron masses). That is Fröhlich's αħω, with ε∞ = 20.6, ε₀ = 22.0 and a mean polar phonon of 29 meV. The Born charges and ε∞ are by perturbation theory in our DFT code, with r²SCAN.", "The phonons' mean energy is 34 meV. The atoms' root mean square displacements along one axis at 0 and 300 K are, in pm: S 4.2 and 6.2; Rh 3.1 and 5.6.", "The thermal expansion is by the quasi-harmonic approximation to first order, in the learned potential PET-OMAD, on a structure that the potential relaxed and DFT didn't. Put on the ground state's own cell, it changes the volume by +0.54% at 0 K and +0.89% at 300 K, by which temperature it has changed a by +0.31%, b by +0.35% and c by +0.23%. In r²SCAN that moves the gap by −14 and −22 meV, with a slope of −0.051 meV/K near 300 K. A second learned potential, PET-MAD, gives its own expansion, likewise of a structure that it relaxed, by which the gap in r²SCAN moves by −10 and −16 meV, with a slope of −0.038 meV/K. Such potentials' expansions are typically 10 to 20% off measurement, and they often err on which axis expands more.", "In all, the gap lies −64 meV from the static crystal's at 0 K, and −113 meV at 300 K. Near 300 K it changes by −0.279 meV/K: −0.228 by vibrations and −0.051 by expansion. With r²SCAN's static gap of 0.46 eV, that leaves 0.34 eV at 300 K.", "The phonons were calculated in one supercell, of 80 atoms and with one wave vector for its electrons, and interpolated to a mesh of 10×12×12, with a correction for longer polar waves. Halving that mesh moves the shifts at 0 and 300 K by 1 and 0 meV, and the slope by 0.01 meV/K."], "on_the_method": {"caveats": ["A second learned potential, PET-MAD, gives its own expansion, likewise of a structure that it relaxed, by which the gap in r²SCAN moves by −10 and −16 meV, with a slope of −0.038 meV/K. Such potentials' expansions are typically 10 to 20% off measurement, and they often err on which axis expands more."]}}, "run_times": {"this_calculation": ["Our DFT code, r²SCAN DFPT permittivity and Born charges with their ground state (20 atoms, 108 k-points, 384-point k-mesh for the field's response in a reduced basis): 12 min on 16 vCPUs (Intel Xeon).", "The learned potential PET-OMAD, relaxation, and quasi-harmonic phonons in supercells (20-atom unit cell): 3.7 min on 4 vCPUs (Intel Xeon).", "Our DFT code, r²SCAN single point, 7 runs (20 atoms, 108 k-points): 14 to 17 s each on 4 vCPUs (AMD EPYC), summing to 1.8 min.", "Our DFT code, r²SCAN single point with band energies, 7 runs (20 atoms, 72 k-points, bands at 47 k-points): 10 to 18 s each on 16 vCPUs, summing to 1.8 min.", "Our DFT code, r²SCAN single point with band energies, 2 runs (20 atoms, 72 k-points, bands at 10 k-points): 12 s each on 4 vCPUs (AMD EPYC).", "The learned potential PET-MAD, relaxation, and quasi-harmonic phonons in supercells (20-atom unit cell): 4.8 min on 4 vCPUs (Intel Xeon)."]}}